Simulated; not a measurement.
{"formula": "SrMg11Pt", "space_group": "C2/m", "property": "plasma frequency and Fermi velocity", "method": {"name": "r²SCAN", "program": "The DFT code and BoltzTraP2 26.3.1", "known_error": "In our tests on 28 metals, its plasma frequencies missed the measured ones by 13% in the median and were mostly too high, most of all in the magnets Fe and FeSn, at 1.7 and 2.6 times the measured."}, "notes": ["BoltzTraP2 interpolated the bands from 4365 irreducible k-points. The sums over the Fermi surface are at 300 K, without spin–orbit coupling. The plasma frequency is Drude's, unscreened. All electrons are taken to have one mean free path λ, which isn't calculated. Correlations that make electrons heavier are left out."], "values": {"plasma_frequency_eV": 4.63, "rms_fermi_velocity_1e5_m_per_s": 5.94, "resistivity_times_mean_free_path_1e-16_ohm_m2": 15.0, "lowest_plasma_frequency_eV": 4.37, "highest_plasma_frequency_eV": 4.81, "resistivity_times_mean_free_path_along_best_axis_1e-16_ohm_m2": 13.9, "resistivity_times_mean_free_path_along_worst_axis_1e-16_ohm_m2": 16.6}, "structure": {"cell": {"a": 5.733, "b": 14.449, "c": 7.731, "beta": 110.58}, "sites": [["Sr", "2a", 0, 0, 0], ["Mg", "2c", 0, 0, 0.5], ["Mg", "4e", 0.25, 0.25, 0], ["Mg", "8j", 0.0973, 0.3954, 0.2281], ["Mg", "8j", 0.1935, 0.1688, 0.3642], ["Pt", "2d", 0, 0.5, 0.5]], "relaxed_in": "r²SCAN", "starting_structure": "a calculated one from the Alexandria database"}, "ground_state": {"method": "r²SCAN", "program": "dft", "energy_above_hull_meV_per_atom": 35, "magnetic_order": "none"}, "notes_on_the_results": {"notes": ["The plasma frequency is 4.81 eV at 9° from a, 4.70 at 9° from the normal to the ab plane and 4.37 along b, with a root mean square of 4.63. On their own k-mesh, these sums have 0.54 states per eV and atom at the Fermi level.", "The resistivity times λ is 13.9 × 10⁻¹⁶ Ω m² at 18° from the normal to the bc plane, 14.9 at 18° from c and 16.6 along b, with a harmonic mean of 15.0."]}, "run_times": {"this_property": ["r²SCAN single point with band energies, 11 runs (13 atoms, 192 k-points): from 19 s (bands at 97 k-points) to 56 s (bands at 1,455 k-points) on 16 vCPUs (AMD EPYC), summing to 6.0 min.", "BoltzTraP2, band interpolation and Boltzmann transport, 4 runs (13 atoms, 8 bands): from 4 s (97 irreducible k-points) to 15 s (1,525 irreducible k-points) on 4 vCPUs (AMD EPYC), summing to 31 s.", "BoltzTraP2, band interpolation and Boltzmann transport (13 atoms, 8 bands, 4,365 irreducible k-points): 49 s on 32 vCPUs (AMD EPYC).", "Together these used 2.1 vCPU-hours."]}}